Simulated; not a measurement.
{"formula": "CdPo", "space_group": "F-43m", "property": "Seebeck coefficient against doping and temperature", "of": {"carriers": "electrons"}, "method": {"name": "Boltzmann equation at a constant relaxation time, on HSE06's bands with spin–orbit coupling, as our own script fitted them to its levels and r²SCAN's", "program": "The DFT code and BoltzTraP2 26.3.1", "known_error": "In our tests on five undoped semimetals at 300 K, it had the wrong sign in two, and missed the measured coefficients by 8 to 79 μV/K, while it gave another, Fe₂VAl, a false gap of about 1 eV. In later tests with the DFT code on ScAs and WSi₂, whose bands overlap by over 1 eV, it had the right signs, and missed their small coefficients by up to 7 μV/K. In our tests on 16 doped crystals with gaps under 1 eV in r²SCAN, it missed 66 measured coefficients by 20 μV/K in the median, and nine in ten by under 70."}, "notes": ["BoltzTraP2 interpolated the bands from 71 k-points that symmetry leaves distinct, and misses further points near the edges by about 1 meV.", "The undoped values hang on the gap, and the coefficient above all on the assumption that electrons and holes have the same relaxation time.", "Each mass is that of one parabolic band with as many electrons and the same conductivity or Seebeck coefficient. Those are of the electrons alone, and count the undoped crystal's own among them.", "While one sign of carrier conducts, the coefficient depends on how the relaxation time changes with energy, and not on its length. The second set of values has scattering in proportion to the density of states, which in doped crystals missed measurements by more, nearly always falling short, and sometimes had the wrong sign.", "Doping only moves the Fermi level in the static crystal's bands, which is crude at 10²¹ per cm³. Phonon drag and polarons are left out, and whether the crystal can be so doped or so heated isn't calculated.", "The remaining notes are on the crystal's structure and ground state.", "Nearly all the compounds of Po from which the hull is built are copies of like elements' compounds, so a missing competing phase is likelier than usual."], "caution": "Some of these results are doubtful; see the notes after them.", "structure": {"cell": {"a": 6.706}, "sites": [["Cd", "4a", 0, 0, 0], ["Po", "4c", 0.25, 0.25, 0.25]], "relaxed_in": "r²SCAN+rVV10", "starting_structure": "a measured one from the Crystallography Open Database"}, "values": {"net_doping_per_cm3": [1e+18, 1e+19, 1e+20, 1e+21], "seebeck_coefficient_microvolt_per_K": {"300 K": [-81, -58, null, null], "600 K": [-63, -91, null, null], "900 K": [-54, -84, null, null]}, "seebeck_coefficient_with_scattering_by_density_of_states_microvolt_per_K": {"300 K": [-79, -22, null, null], "600 K": [-79, -48, null, null], "900 K": [-74, -58, null, null]}, "conductivity_over_relaxation_time_1e18_per_ohm_m_s": {"300 K": [0.68, 2.5, null, null], "600 K": [1.6, 2.6, null, null], "900 K": [2.9, 3.5, null, null]}, "undoped_seebeck_coefficient_microvolt_per_K": {"300 K": -61, "600 K": -54, "900 K": -49}, "undoped_seebeck_coefficient_with_scattering_by_density_of_states_microvolt_per_K": {"300 K": -91, "600 K": -82, "900 K": -75}, "undoped_conductivity_over_relaxation_time_1e18_per_ohm_m_s": {"300 K": 0.59, "600 K": 1.6, "900 K": 2.8}, "undoped_carriers_of_each_sign_per_cm3": {"300 K": 1.6e+18, "600 K": 5.1e+18, "900 K": 1e+19}, "fermi_level_above_the_conduction_band_bottom_eV": {"300 K": [0.06, 0.18, null, null], "600 K": [0.1, 0.17, null, null], "900 K": [0.14, 0.19, null, null]}, "conductivity_mass_in_electron_masses": {"300 K": [0.092, 0.11, null, null], "600 K": [0.11, 0.12, null, null], "900 K": [0.13, 0.14, null, null]}, "seebeck_mass_in_electron_masses": {"300 K": [0.08, 0.091, null, null], "600 K": [0.09, 0.096, null, null], "900 K": [0.1, 0.11, null, null]}, "highest_power_factor_over_relaxation_time_1e10_W_per_m_K2_s": {"300 K": 0.89, "600 K": 2.5, "900 K": 5.1}, "doping_at_that_power_factor_per_cm3": {"300 K": 5e+18, "600 K": 2e+19, "900 K": 8e+19}, "seebeck_coefficient_at_that_power_factor_microvolt_per_K": {"300 K": -77, "600 K": -75, "900 K": -66}, "gap_of_these_bands_eV": 0.0}, "ground_state": {"method": "r²SCAN+rVV10", "program": "dft", "energy_above_hull_meV_per_atom": 0, "magnetic_order": "none"}, "notes_on_the_results": {"notes": ["The bands are r²SCAN's, corrected by a fit to HSE06's own levels at 55 k-points. Near the edges the fit misses a point that is left out of it by about 1 meV, on average.", "The bands have next to no gap or overlap, against next to no gap or overlap in r²SCAN with spin–orbit coupling. A narrow gap or an overlap can change much with the method, and these results with it.", "Within 0.3 eV of their bottom, the conduction bands have minima at Γ (one valley).", "If the real crystal has a gap, even HSE06 may leave it too narrow or closed, since the structure was relaxed without one, which can move the bonds that set it.", "The undoped crystal's own electrons and holes change the coefficient by 10 μV/K or more up to 10¹⁸ per cm³ at 300 K, up to 10¹⁹ at 600 K and up to 10¹⁹ at 900 K, and the second set's often at heavier doping and lower temperature too. Those values hang on the gap, and on giving electrons and holes the same relaxation time.", "A null Seebeck coefficient at one doping is where the Fermi level would lie over 0.5 eV beyond the gap, which wasn't calculated.", "The highest power factor is sought among the dopings of 10¹⁷ to 10²¹ per cm³ that give the coefficient the carriers' own sign, and leave the Fermi level within 0.5 eV of the gap. At 900 K it is still rising at one of those limits. At 300, 600 and 900 K its coefficient is under 100 μV/K in size, so the carriers' own conduction of heat would leave a poor thermoelectric.", "The remaining notes are on the crystal's structure and ground state.", "The ground state's bands, in r²SCAN+rVV10, touch or overlap only slightly, and that functional can close a real gap."]}, "run_times": {"this_property": ["r²SCAN single point, 2 runs (2 atoms): 2 s (5×5×5 k-mesh) and 10 s (14×14×14 k-mesh) on 4 vCPUs (Intel Xeon).", "r²SCAN single point with band energies, 3 runs (2 atoms, 9×9×9 k-mesh): from 5 s (bands at 2 k-points) to 11 s (bands at 332 k-points) on 4 vCPUs (Intel Xeon), summing to 23 s.", "r²SCAN+SOC single point with band energies, 5 runs (2 atoms, 9×9×9 k-mesh): from 10 s (bands at 16 k-points) to 19 s (bands at 29 k-points) on 4 vCPUs, summing to 66 s.", "Gaussian-process model of a hybrid's correction to the bands, 3 runs: 1 s each on 4 vCPUs (AMD EPYC), summing to 3 s.", "HSE06+SOC single point with band energies, 2 runs (2 atoms, 5×5×5 k-mesh, light settings): 3.7 min (bands at 20 k-points) and 6.8 min (bands at 25 k-points) on 16 vCPUs (Intel Xeon).", "BoltzTraP2, band interpolation and Boltzmann transport (2 atoms, 6 bands, 71 irreducible k-points): 11 s on 4 vCPUs (AMD EPYC).", "BoltzTraP2, band interpolation and search for valleys (2 atoms, 6 bands, 71 irreducible k-points): 12 s on 4 vCPUs (AMD EPYC).", "Together these used 3.0 vCPU-hours."]}}